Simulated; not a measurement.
{"formula": "Y2PdAuGa4", "space_group": "Amm2", "property": "electric field gradients and quadrupole couplings", "method": {"name": "r²SCAN", "program": "our DFT code", "known_error": "These runs use's own PAW data, which differ from the ground state's."}, "notes": ["The gradients are for atoms at rest. Vzz is the tensor's principal value of largest size. A coupling is the size of eQVzz/h, for the isotope's tabulated quadrupole moment Q (Stone, IAEA, INDC(NDS)-0833, 2021). A site's number counts its element's sites in the structure's order.", "Spin–orbit coupling is left out, which can move the gradients at and beside Au. In our tests it moved some heavy elements' by next to nothing, and Bi's in Bi₂Se₃ by over half.", "At Y1, Y2, Pd, Ga1 and Ga2, a coarser mesh of k-points may change the gradient by up to a quarter, or by 0.04 × 10²¹ V/m² where it is small."], "caution": "Some of these results are doubtful; see the notes after them.", "structure": {"cell": {"a": 6.585, "b": 4.447, "c": 10.182}, "sites": [["Y", "2a", 0, 0, 0], ["Y", "2b", 0.5, 0, 0.1786], ["Pd", "2a", 0, 0, 0.2901], ["Au", "2b", 0.5, 0, 0.8863], ["Ga", "4c", 0.1932, 0, 0.7117], ["Ga", "4c", 0.2983, 0, 0.4637]], "relaxed_in": "r²SCAN", "starting_structure": "a calculated one from the Open Quantum Materials Database"}, "values": {"sites": {"Y1": {"Vzz_1e21_V_per_m2": 3.83, "asymmetry": 0.42}, "Y2": {"Vzz_1e21_V_per_m2": -1.59, "asymmetry": 0.8}, "Pd": {"Vzz_1e21_V_per_m2": 3.35, "asymmetry": 0.93, "isotope": "105Pd", "quadrupole_coupling_size_MHz": 53.5, "highest_NQR_line_MHz": 14.3}, "Au": {"Vzz_1e21_V_per_m2": 8.11, "asymmetry": 0.35, "Vzz_axis": "along a", "isotope": "197Au", "quadrupole_coupling_size_MHz": 107, "highest_NQR_line_MHz": 54.7}, "Ga1": {"Vzz_1e21_V_per_m2": 4.5, "asymmetry": 0.25, "isotope": "69Ga", "quadrupole_coupling_size_MHz": 18.6, "highest_NQR_line_MHz": 9.39}, "Ga2": {"Vzz_1e21_V_per_m2": -1.71, "asymmetry": 0.86, "isotope": "69Ga", "quadrupole_coupling_size_MHz": 7.07, "highest_NQR_line_MHz": 3.95}}}, "ground_state": {"method": "r²SCAN", "program": "our DFT code", "energy_above_hull_meV_per_atom": 7, "magnetic_order": "none"}, "notes_on_the_results": {"notes": ["By Löwdin's projections in our DFT code, Au's d orbitals hold 9.49 electrons, and dxy + dx²−y² − (dxz + dyz)/2 − dz² is 0.00, with z along the axis of Vzz. These counts move charge from anions to cations, so they compare only between sites with like neighbours, and to about 0.03 electron. A positive imbalance makes Vzz more positive, but uneven p orbitals, which aren't counted, often outweigh it.", "The gradient at Pd is what is left of large parts that cancel. In our repeats of gradients over 0.3 × 10²¹ V/m² that passed our other checks, our DFT code's and VASP's sizes differed by over a quarter at 3 of 36 sites of Pd.", "The gradient at Au is less sure than the known error says. Those of linear gold(I) were 11 to 38% too small, and those of square-planar gold(III) up to 1.9 mm/s off, most of all where the measured one is near zero.", "Where the asymmetry is near 1, Vzz's sign and axis say little."]}, "run_times": {"this_property": ["Our DFT code, r²SCAN single point with electric field gradients (8 atoms, 2,560 k-points): 95 s on 4 vCPUs (Intel Xeon).", "Our DFT code, r²SCAN single point with electric field gradients on a coarser k-mesh as a check (8 atoms, 1,350 k-points): 1.9 min on 4 vCPUs (Intel Xeon).", "Our DFT code, r²SCAN single point (8 atoms, 600 k-points): 50 s on 4 vCPUs (AMD EPYC).", "Together these used 17 vCPU-minutes."]}}